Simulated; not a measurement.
{"subject": "A step of wet etching: the Ga–P bond of Ga(OH)₂(H₂O)–PH₂, attacked in water by H₃O⁺ (hydrolysis), with 3 further water molecules", "context": "The cluster is a free molecule that stands for one site of GaP, with no lattice to hold it. A metal starts with at most four neighbours here, fewer than it has in many solids, and so may react far more easily than its film. Its levels include its uptake of water, which is taken to be fast, so they aren't like for like with a nonmetal's. It can take up only the case's own few waters, which it shares with any second metal, so it may still have too few. The etchant is met in acid baths. Clusters and etchants are crossed systematically, so this needn't be a workable etch, and one step's rate isn't a film's etch rate.", "cluster_smiles": "[OH][Ga:1]([OH])(<-[OH2])[PH2:2]", "etchant_smiles": "[OH3+:3]", "numbered_atoms": "1 is the centre, 2 leaves it, and 3 or an atom like it attacks. Protons on N, O, S and halogens are free to move, so the names are of the starting forms.", "total_charge": 1, "method": {"search": "A learned potential (OrbMol-v2), with a correction for the solvent that we fitted to DFT, searched at random for the complexes, intermediates and saddles, with protons passing directly or by way of the other molecules. It kept only paths on which the named etchant breaks the named bond, though a water may bind the centre too, and which leave the cluster's other bonds whole. So an attack by another of the molecules, on another bond or on a capping group may be faster. Most of that search ran on a quicker network that we taught to copy the potential, which then refined the lowest. A second search tried more of the waters on each metal, and other ways of sharing them and their protons, at the minima and saddles of the likelier paths, and a third did so again at those that then seemed to decide the barrier. DFT converged those that seemed clearly lower, and ωB97M-V chose among them. B3LYP-D4 binds each of a metal's ligands about 10 kJ/mol more weakly than ωB97M-V. That, and its liking for H₃O⁺, were then allowed for in choosing those forms, the paths and the side wells. All structures are closed shells, so no path by way of radicals, or of the solid's own electrons and holes, was searched.", "structures_and_vibrations": "B3LYP-D4 in PySCF, in a C-PCM continuum of water with SMD's radii (but at least 2 Å for metals), then converged the lowest candidates, followed each saddle downhill to both its ends by relaxations in short steps, and gave the vibrations, by differences of its forces. Its basis is def2-SVP on H to F, and def2-TZVP on heavier atoms without the main groups' f functions, with diffuse functions on N, chalcogens and halogens. Every structure, vibration and energy here is from DFT or beyond. ", "energies": "Final energies are single points by PySCF, in the def2-TZVPD basis with density fitting, in SMD's continuum of water at 25 °C, with SMD18's radii for Br and I and at least 2 Å for each metal. Elements past Kr have def2's scalar-relativistic core potentials, and there is no other relativity, no spin–orbit coupling and no counterpoise correction. The second continuum is C-PCM, with 1.2 times the van der Waals radii (1.32 Å for H, and at least 2.4 Å for metals) and no surface tensions. The values in a vacuum are on the same structures. There most ions with two or more negative charges don't bind their last electrons, which only the basis holds in. CCSD(T) is a composite estimate of its basis limit in a vacuum, with ωB97M-V's solvation energy added: Hartree–Fock in quadruple zeta, MP2's correlation extrapolated from triple and quadruple zeta (both by PySCF), and Psi4's DLPNO-CCSD(T) less its local MP2 in triple zeta, with its normal cut-offs, but for a tight one on pairs and looser ones on triples. The bases are jun-cc-pV(n+d)Z for H, B to F and Al to Cl, cc-pwCVnZ for the d block, and aug-cc-pwCVnZ less its highest diffuse shell for the heavier p block, with core potentials from Cu on. The d block's outer cores and the heavier p block's d shells are correlated, and other cores are frozen. On 14 small reactions of ours, the local approximation was 0.014 eV (0.6% of their mean size) from canonical CCSD(T) on average, and at most 0.04 eV (3%), and bound every complex a little too weakly.", "charges_and_bond_orders": "Charges, Wiberg's bond orders (both in intrinsic atomic orbitals) and frontier levels are ωB97M-V's in SMD. Atoms are numbered by their lines in that point's own structure, and angles are in degrees.", "free_energies": "A free energy adds to each method's energy the zero-point and thermal terms of a rigid rotor and harmonic oscillator, with Grimme's free-rotor entropy for soft modes, at 1 mol/L. Each state is the lowest arrangement that was found for it, with no symmetry number or entropy of conformers, so values are for one bond. Changes of conformer and of hydrogen bonds, the moves of protons away from an intermediate's centre or within the reactants' and products' complexes, and a metal's uptake of water are all taken to be fast.", "barriers_and_rates": "The barrier is the largest rise in free energy along the path, from the separate reactants, their complex, or any intermediate that is reached before that rise's top. B3LYP-D4, with estimated thermal terms, judges which minima off the path are so reached. But where such a minimum seemed deep enough to raise the barrier, and its way in lay within about 30 kJ/mol of that top, ωB97M-V at 25 °C settles it for all methods. Every method's barrier is along the path that is lowest by ωB97M-V, which needn't be its own lowest. Rates are Eyring's, with no tunnelling or recrossing. The continuum is that of pure water at 25 °C at every temperature, which is a rough stand-in for a hot or concentrated bath, and its own entropy is counted in the energy. Bringing molecules together costs a gas's entropy here, so a barrier from the separate reactants probably grows too fast with temperature, by roughly 15 kJ/mol in 100 K, and these rates give no reliable activation energy."}, "known_errors": "These calculations missed their check against measurements, in every method. On 31 measured rates of molecules in water, ωB97M-V's barriers are 13 kJ/mol (17%) off on average, which is over a hundredfold in rate. It orders 49 of 53 clearly different pairs of molecules' rates rightly, but its differences are about as far off as the measured ones are large. Against 19 etch rates of Si, Ge and their compounds, each taken as one site's barrier, it's 27 kJ/mol (30%) off, and orders only 16 of 21 clear pairs rightly, so it doesn't predict selectivities. Its 22 activation energies are 30 kJ/mol (51%) too low on average. No molecule tested an oxidation, fluoride's attack on Si, or any bond of Si or Ge but Si–O, and nothing tested HfO₂, ZrO₂, a low-k film or any III–V compound but AlN. For metals, ωB97M-V's barriers are 15 kJ/mol (29%) too low on average for eight exchanges on dissolved Al and Ga. Against nine etch rates of metals' oxides they are 44 (54%) too low, and order only 8 of 14 clear pairs rightly. Water's own path also runs in such a bath, so a barrier above water's doesn't mean that this etchant slows the step. In our own tests, three new searches in place of the one, with an earlier and less thorough way of following them up, moved 102 barriers by 4 kJ/mol (6%) on average, 13 of them by over 10, and by at most 26. Converging and vibrating the structures again in a triple-zeta basis on every atom moved 21 smaller cases' barriers by 1.2 kJ/mol (1.4%) on average, and by at most 4. The forces leave out the grid's response. Adding it, on a finer grid, moved 34 structures' free energies by 0.3 kJ/mol on average (0.4% of a typical barrier), and by at most 3.", "separate_reactants": {"about": "The zero of every level is the cluster alone at 1 mol/L, and the etchant together with its waters at 1 mol/L, each in the continuum. Its metal has taken up no more water there, so the other levels include any that it then binds.", "cluster": {"centre": "Ga2", "centre's_charge": 1.12, "centre's_neighbours": [{"atoms": "Ga2–P5", "group": "PH₂, which leaves", "length_ang": 2.334, "bond_order": 0.93, "charge": -0.23}, {"atoms": "Ga2–O1", "group": "OH", "length_ang": 1.851, "bond_order": 0.69, "charge": -0.94, "hydrogen_bonds_accepted": 0, "angle_from_the_leaving_atom": 122}, {"atoms": "Ga2–O3", "group": "OH", "length_ang": 1.849, "bond_order": 0.69, "charge": -0.94, "hydrogen_bonds_accepted": 0, "angle_from_the_leaving_atom": 123}, {"atoms": "Ga2–O4", "group": "OH₂", "length_ang": 2.085, "bond_order": 0.33, "charge": -0.68, "hydrogen_bonds_accepted": 0, "angle_from_the_leaving_atom": 106}], "highest_filled_eV": -9.185, "lowest_empty_eV": 0.52}, "etchant_with_its_waters": {"molecules": "H₃O⁺ + 3 H₂O", "highest_filled_eV": -12.24, "imaginary_modes_counted_as_real_per_cm": ["30i"]}}, "mechanism": "hydrolysis, in which the metal's uptake of water isn't counted as a step of its own", "lowest_path_found": [{"point": "the reactants' complex", "molecules": "GaH₇PO₃⁺ + 4 H₂O", "free_energy_at_25_C_kJ_per_mol": {"ωB97M-V": -13.9, "PBE0-D3(BJ)": -20.0, "r²SCAN-D4": -20.0, "LC-ωPBE-D3(BJ)": -10.0, "CCSD(T)": -9.6, "ωB97M-V in C-PCM": -21.5}, "energy_without_thermal_terms_by_ωB97M-V_kJ_per_mol": -90.4, "centre": "Ga2", "centre's_charge": 1.14, "centre's_neighbours": [{"atoms": "Ga2–P5", "group": "PH₂, which leaves", "length_ang": 2.318, "bond_order": 0.99, "charge": -0.18}, {"atoms": "Ga2–O1", "group": "OH₂", "length_ang": 1.991, "bond_order": 0.42, "charge": -0.7, "hydrogen_bonds_accepted": 0, "angle_from_the_leaving_atom": 113}, {"atoms": "Ga2–O3", "group": "OH", "length_ang": 1.849, "bond_order": 0.68, "charge": -0.88, "hydrogen_bonds_accepted": 1, "angle_from_the_leaving_atom": 125}, {"atoms": "Ga2–O4", "group": "OH₂", "length_ang": 1.948, "bond_order": 0.48, "charge": -0.72, "hydrogen_bonds_accepted": 0, "angle_from_the_leaving_atom": 114}]}, {"point": "saddle 1", "what": "Between the two ends of its descents, H23 moves from O9 to P5.", "unstable_mode_per_cm": "1094i", "that_mode_mostly_changes": ["O9–H23", "P5–H23"], "free_energy_at_25_C_kJ_per_mol": {"ωB97M-V": 53.6, "PBE0-D3(BJ)": 34.6, "r²SCAN-D4": 31.9, "LC-ωPBE-D3(BJ)": 41.1, "CCSD(T)": 57.5, "ωB97M-V in C-PCM": 44.6}, "energy_without_thermal_terms_by_ωB97M-V_kJ_per_mol": -9.9, "centre": "Ga2", "centre's_charge": 1.2, "centre's_neighbours": [{"atoms": "Ga2–P5", "group": "PH₃, which leaves", "length_ang": 2.351, "bond_order": 0.8, "charge": 0.04}, {"atoms": "Ga2–O1", "group": "OH", "length_ang": 1.835, "bond_order": 0.73, "charge": -0.92, "hydrogen_bonds_accepted": 0, "angle_from_the_leaving_atom": 123}, {"atoms": "Ga2–O3", "group": "OH", "length_ang": 1.852, "bond_order": 0.66, "charge": -0.88, "hydrogen_bonds_accepted": 1, "angle_from_the_leaving_atom": 108}, {"atoms": "Ga2–O4", "group": "OH₂", "length_ang": 1.983, "bond_order": 0.41, "charge": -0.71, "hydrogen_bonds_accepted": 0, "angle_from_the_leaving_atom": 105}], "other_changing_bonds": [{"atoms": "P5–H23", "length_ang": 1.636, "bond_order": 0.6}, {"atoms": "O9–H23", "length_ang": 1.315, "bond_order": 0.33}]}, {"point": "intermediate 1", "what": "an intermediate with the bond whole, and no new group other than water on the metal", "molecules": "GaH₇PO₃⁺ + 4 H₂O", "free_energy_at_25_C_kJ_per_mol": {"ωB97M-V": 8.4, "PBE0-D3(BJ)": -1.4, "r²SCAN-D4": -2.6, "LC-ωPBE-D3(BJ)": -5.1, "CCSD(T)": 8.6, "ωB97M-V in C-PCM": 1.3}, "energy_without_thermal_terms_by_ωB97M-V_kJ_per_mol": -57.7, "centre": "Ga2", "centre's_charge": 1.26, "centre's_neighbours": [{"atoms": "Ga2–P5", "group": "PH₃, which leaves", "length_ang": 2.413, "bond_order": 0.66, "charge": 0.3}, {"atoms": "Ga2–O1", "group": "OH₂", "length_ang": 1.913, "bond_order": 0.5, "charge": -0.72, "hydrogen_bonds_accepted": 0, "angle_from_the_leaving_atom": 104}, {"atoms": "Ga2–O3", "group": "OH", "length_ang": 1.836, "bond_order": 0.69, "charge": -0.87, "hydrogen_bonds_accepted": 1, "angle_from_the_leaving_atom": 110}, {"atoms": "Ga2–O4", "group": "OH", "length_ang": 1.836, "bond_order": 0.69, "charge": -0.87, "hydrogen_bonds_accepted": 1, "angle_from_the_leaving_atom": 111}]}, {"point": "saddle 2", "what": "Between the two ends of its descents, Ga2–P5 breaks.", "unstable_mode_per_cm": "54i", "that_mode_mostly_changes": ["Ga2–P5"], "free_energy_at_25_C_kJ_per_mol": {"ωB97M-V": -3.2, "PBE0-D3(BJ)": 0.5, "r²SCAN-D4": -7.0, "LC-ωPBE-D3(BJ)": -2.3, "CCSD(T)": 4.3, "ωB97M-V in C-PCM": -10.6}, "energy_without_thermal_terms_by_ωB97M-V_kJ_per_mol": -64.3, "note": "By ωB97M-V, with the thermal terms, it lies under a neighbouring minimum, and so is no barrier from that side.", "centre": "Ga2", "centre's_charge": 1.37, "centre's_neighbours": [{"atoms": "Ga2–P5", "group": "PH₃, which leaves", "length_ang": 3.324, "bond_order": 0.16, "charge": 0.1}, {"atoms": "Ga2–O1", "group": "OH", "length_ang": 1.815, "bond_order": 0.75, "charge": -0.91, "hydrogen_bonds_accepted": 0, "angle_from_the_leaving_atom": 85}, {"atoms": "Ga2–O3", "group": "OH", "length_ang": 1.831, "bond_order": 0.68, "charge": -0.87, "hydrogen_bonds_accepted": 1, "angle_from_the_leaving_atom": 82}, {"atoms": "Ga2–O4", "group": "OH₂", "length_ang": 1.953, "bond_order": 0.45, "charge": -0.7, "hydrogen_bonds_accepted": 0, "angle_from_the_leaving_atom": 168}, {"atoms": "Ga2–O8", "group": "OH₂", "length_ang": 1.939, "bond_order": 0.45, "charge": -0.71, "hydrogen_bonds_accepted": 0, "angle_from_the_leaving_atom": 73}]}, {"point": "the products' complex", "molecules": "GaH₆O₄⁺ + H₃P + 3 H₂O", "free_energy_at_25_C_kJ_per_mol": {"ωB97M-V": -10.7, "PBE0-D3(BJ)": -11.0, "r²SCAN-D4": -16.2, "LC-ωPBE-D3(BJ)": -12.2, "CCSD(T)": -6.6, "ωB97M-V in C-PCM": -15.8}, "energy_without_thermal_terms_by_ωB97M-V_kJ_per_mol": -67.4, "centre": "Ga2", "centre's_charge": 1.44, "centre's_neighbours": [{"atoms": "Ga2–P5", "group": "PH₃, which leaves", "length_ang": 4.206, "bond_order": 0, "charge": 0.07}, {"atoms": "Ga2–O1", "group": "OH", "length_ang": 1.814, "bond_order": 0.76, "charge": -0.91, "hydrogen_bonds_accepted": 0}, {"atoms": "Ga2–O3", "group": "OH", "length_ang": 1.829, "bond_order": 0.69, "charge": -0.88, "hydrogen_bonds_accepted": 1}, {"atoms": "Ga2–O4", "group": "OH₂", "length_ang": 1.921, "bond_order": 0.47, "charge": -0.7, "hydrogen_bonds_accepted": 0}, {"atoms": "Ga2–O8", "group": "OH₂", "length_ang": 1.937, "bond_order": 0.45, "charge": -0.71, "hydrogen_bonds_accepted": 0}], "imaginary_modes_counted_as_real_per_cm": ["4i"]}], "barrier": {"at_25_C_kJ_per_mol": {"ωB97M-V": 67.5, "PBE0-D3(BJ)": 54.7, "r²SCAN-D4": 51.8, "LC-ωPBE-D3(BJ)": 51.1, "CCSD(T)": 67.1, "ωB97M-V in C-PCM": 66.0}, "range_over_the_methods_kJ_per_mol": 16.4, "that_range_as_percent_of_ωB97M-V's_barrier": 24, "by_ωB97M-V_it_runs": "from the reactants' complex to saddle 1", "its_parts_by_ωB97M-V_kJ_per_mol": {"energy_in_a_vacuum": 111.2, "the_continuum": -30.6, "zero_point_energy": -13.7, "thermal_enthalpy": -0.9, "minus_T_times_entropy": 1.6}, "the_same_rise_by_the_structures'_B3LYP-D4_kJ_per_mol": 58.6}, "rates": [{"celsius": 25, "barrier_by_ωB97M-V_kJ_per_mol": 67.5, "log10_of_the_rate_per_second_with_1_mol_per_L_of_etchant": {"ωB97M-V": 1.0, "PBE0-D3(BJ)": 3.2, "r²SCAN-D4": 3.7, "LC-ωPBE-D3(BJ)": 3.8, "CCSD(T)": 1.0, "ωB97M-V in C-PCM": 1.2}}, {"celsius": 80, "barrier_by_ωB97M-V_kJ_per_mol": 67.6, "log10_of_the_rate_per_second_with_1_mol_per_L_of_etchant": {"ωB97M-V": 2.9, "PBE0-D3(BJ)": 4.8, "r²SCAN-D4": 5.2, "LC-ωPBE-D3(BJ)": 5.0, "CCSD(T)": 2.6, "ωB97M-V in C-PCM": 3.1}}, {"celsius": 160, "barrier_by_ωB97M-V_kJ_per_mol": 82.8, "log10_of_the_rate_per_second_with_1_mol_per_L_of_etchant": {"ωB97M-V": 3.0, "PBE0-D3(BJ)": 5.3, "r²SCAN-D4": 5.6, "LC-ωPBE-D3(BJ)": 4.5, "CCSD(T)": 2.5, "ωB97M-V in C-PCM": 4.1}}], "net_reaction": {"about": "That bond's reaction with the neutral reagent, between separate molecules in the continuum with no explicit water, each at 1 mol/L but for water, which is pure. Against eight measured equilibria, ωB97M-V's net reactions are 28 kJ/mol (109%) too favourable for the four in which HF replaces a borate's OH, and 6 (47%) off on average for the rest.", "smiles": "O + [OH][Ga]([OH])(<-[OH2])[PH2] >> P + [OH][Ga]([OH])([OH])<-[OH2]", "free_energy_at_25_C_kJ_per_mol": {"ωB97M-V": -19.5, "PBE0-D3(BJ)": -9.1, "r²SCAN-D4": -17.5, "LC-ωPBE-D3(BJ)": -17.4, "CCSD(T)": -17.9, "ωB97M-V in C-PCM": -21.0}, "energy_without_thermal_terms_by_ωB97M-V_kJ_per_mol": -0.2}, "starts_in_the_search": 10599, "series": ["Ga(OH)₂(H₂O) bound to an element of group V, in which what changes is the group that leaves", "M(OH)₂(H₂O)–PH₂, in which what changes is the element M", "Ga(OH)₂(H₂O)–PH₂ with each etchant"], "structures_ang": {"the separate cluster": ["O -1.151 -0.376 1.801", "Ga -0.416 0.372 0.276", "O -0.012 2.095 0.812", "O 1.518 -0.405 0.326", "P -1.247 -0.120 -1.848", "H -1.547 -1.241 1.620", "H 0.282 2.644 0.070", "H 1.588 -1.322 0.006", "H 1.930 -0.399 1.209", "H -0.044 0.250 -2.509", "H -0.902 -1.498 -1.764"], "the reactants' complex": ["O -1.284 -1.466 -0.173", "Ga -0.107 -0.693 -1.580", "O -0.801 1.012 -1.744", "O 1.474 -0.336 -0.501", "P 0.274 -2.163 -3.331", "O 1.302 -1.337 1.913", "O -0.784 2.258 0.597", "O 1.887 2.195 0.020", "O -1.123 -0.023 1.986", "H -1.116 -2.401 0.033", "H -1.558 1.052 -2.348", "H 1.464 -0.767 0.415", "H 1.671 0.645 -0.333", "H 0.386 -3.284 -2.462", "H -1.115 -2.353 -3.574", "H 0.477 -0.865 2.169", "H 1.988 -1.014 2.517", "H -1.291 -0.956 0.705", "H -0.921 1.867 -0.314", "H -1.360 3.034 0.656", "H 2.479 2.313 0.779", "H 0.982 2.407 0.353", "H -1.854 -0.016 2.622", "H -1.067 0.892 1.599"], "saddle 1": ["O -3.919 -0.249 -0.695", "Ga -2.105 0.003 -0.589", "O -1.300 0.056 -2.256", "O -1.411 -1.703 0.148", "P -1.126 1.684 0.730", "O 1.344 0.022 -1.922", "O 1.139 -1.834 0.103", "O 2.394 -0.271 2.067", "O 1.767 1.617 0.198", "H -4.372 0.034 0.113", "H -1.668 -0.595 -2.873", "H -1.758 -1.947 1.022", "H -0.381 -1.771 0.187", "H -1.485 1.430 2.067", "H -1.799 2.894 0.473", "H 1.838 0.017 -2.755", "H 0.371 0.042 -2.156", "H 2.094 0.986 0.891", "H 1.559 -1.367 0.860", "H 1.338 -1.262 -0.676", "H 3.317 -0.480 2.283", "H 1.957 -0.129 2.923", "H 0.492 1.745 0.496", "H 1.714 1.079 -0.642"], "intermediate 1": ["O -0.603 -0.178 -1.188", "Ga -0.179 1.047 0.219", "O -1.793 1.476 0.982", "O 0.847 2.335 -0.593", "P 1.154 -0.263 1.745", "O -2.073 -2.112 -0.315", "O -2.868 -0.828 1.928", "O 1.553 -1.026 -2.333", "O 3.048 1.104 -1.598", "H 0.223 -0.560 -1.653", "H -1.707 2.172 1.651", "H 1.046 3.076 0.001", "H 2.293 1.640 -1.239", "H 1.569 0.415 2.902", "H 2.345 -0.755 1.189", "H -1.193 -0.960 -0.895", "H -2.835 -2.308 -0.882", "H -2.454 -1.715 0.515", "H -2.534 0.064 1.649", "H -3.826 -0.724 2.032", "H 2.186 -0.293 -2.102", "H 1.907 -1.819 -1.902", "H 0.502 -1.407 2.233", "H 3.393 1.614 -2.346"], "saddle 2": ["O 1.949 2.238 1.142", "Ga 0.657 1.151 0.474", "O 0.037 1.094 -1.248", "O -0.897 1.778 1.477", "P 3.190 -0.515 -0.890", "O -0.469 -2.422 -0.099", "O -2.997 0.416 0.955", "O 0.662 -0.615 1.275", "O -2.015 -0.605 -1.356", "H 2.775 2.168 0.640", "H 0.747 0.915 -1.884", "H -1.777 1.278 1.281", "H -1.077 2.731 1.420", "H 4.092 -0.295 -1.961", "H 4.177 -0.884 0.058", "H 2.843 -1.839 -1.259", "H -0.987 -3.039 0.440", "H -1.129 -1.899 -0.624", "H -2.792 0.025 0.067", "H -3.794 0.953 0.830", "H 0.334 -0.645 2.190", "H 0.194 -1.375 0.743", "H -1.269 0.051 -1.453", "H -2.455 -0.666 -2.218"], "the products' complex": ["O 1.382 2.943 -0.050", "Ga 0.790 1.306 -0.561", "O 0.915 0.629 -2.255", "O -1.063 1.047 -0.127", "P -1.218 1.243 3.134", "O 1.127 -2.329 0.339", "O -2.147 -1.093 -1.006", "O 1.581 0.129 0.758", "O 0.151 -1.933 -2.152", "H 1.242 3.614 -0.736", "H 1.758 0.847 -2.683", "H -1.243 1.100 0.847", "H -1.520 0.193 -0.485", "H -0.841 0.091 3.869", "H -0.264 2.115 3.713", "H -2.300 1.615 3.970", "H 0.412 -2.663 0.904", "H 0.761 -2.326 -0.584", "H -1.415 -1.513 -1.525", "H -2.853 -0.911 -1.646", "H 1.410 -0.886 0.624", "H 2.530 0.257 0.931", "H 0.507 -1.019 -2.326", "H 0.299 -2.458 -2.952"]}, "run_times": ["search by a learned potential (OrbMol-v2) plus a model of solvation (24 atoms): 608 s on 32 vCPUs (Intel Xeon).", "convergence of saddles, with the descents to their ends, by B3LYP-D4 in C-PCM water, in PySCF, 2 runs (24 atoms): 494 to 550 s each on 8 vCPUs (Intel Xeon).", "relaxation of the lowest candidates by B3LYP-D4 in C-PCM water, in PySCF, 3 runs (24 atoms): 282 to 422 s each on 8 vCPUs (AMD EPYC, Intel Xeon).", "search by a learned potential (OrbMol-v2) plus a model of solvation, 5 runs (11 to 24 atoms): 83 to 785 s each on 16 vCPUs (AMD EPYC, Intel Xeon).", "vibrations by B3LYP-D4 in C-PCM water, in PySCF, 5 runs (24 atoms): 606 to 798 s each on 16 vCPUs (AMD EPYC).", "def2-TZVPD single points in PySCF, in four functionals in SMD water, and in ωB97M-V also in C-PCM and a vacuum, 10 runs (3 to 24 atoms): 18 to 830 s each on 4 vCPUs (AMD EPYC, Intel Xeon).", "relaxation of the lowest candidates by B3LYP-D4 in C-PCM water, in PySCF, 5 runs (3 to 13 atoms): 14 to 141 s each on 4 vCPUs (AMD EPYC).", "vibrations by B3LYP-D4 in C-PCM water, in PySCF, 5 runs (3 to 13 atoms): 7 to 197 s each on 4 vCPUs (AMD EPYC, Intel Xeon).", "search by a learned potential (OrbMol-v2) plus a model of solvation, 3 runs (3 to 10 atoms): 10 to 220 s each on 4 vCPUs (AMD EPYC)."]}